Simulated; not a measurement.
{"formula": "Ti5NbZn6", "space_group": "Immm", "property": "magnetic ground state among collinear orders", "method": {"name": "r²SCAN", "program": "dft", "known_error": "On metals with no moment on V to Ni or in an f shell in our tests, it told rightly whether a magnet has a net moment or is an antiferromagnet in 4 of 7, gave moments to 7 of 18 that have no magnetic order, and made weak magnets' moments several times too large. Its competing phases and elements may have used any of our builds. Put on one zero, their energies agreed within 0.13 meV per atom in nine of ten, but about one magnetic run in fifty ended in another state."}, "notes": ["The moments are spins alone, and a site's is that within a sphere whose radius is about 0.4 of its atom's shortest bond.", "A label such as Ti1 counts that element's sites, in the structure's order.", "r²SCAN can give a metal moments that are too large, or that the real one lacks, and can choose the wrong order."], "caution": "Some of these results are doubtful; see the notes after them.", "structure": {"cell": {"a": 3.976, "b": 7.776, "c": 11.947}, "sites": [["Ti", "2a", 0, 0, 0], ["Ti", "4i", 0, 0, 0.3343], ["Ti", "4j", 0.5, 0, 0.1679], ["Nb", "2d", 0.5, 0, 0.5], ["Zn", "4h", 0, 0.2524, 0.5], ["Zn", "8l", 0, 0.2486, 0.1677]], "relaxed_in": "r²SCAN", "starting_structure": "a calculated one from the Alexandria database"}, "values": {"magnetic_order": "antiferromagnetic", "kind_of_order_is_decided_in_this_method": false, "net_moment_μB_per_formula_unit": 0.0, "site_moments_μB": {"Ti1": [0.67, -0.67], "Ti2": [0.57, -0.57], "Ti3": [0.77, -0.77]}, "list_of_orders": [{"order": "the ground state's order (spins opposed in none of the Ti2–Ti3 pairs at 2.81 Å, none of the Ti1–Ti3 pairs at 2.82 Å and half of the Ti2–Ti3 pairs at 3.89 Å)", "energy_meV_per_magnetic_atom": -2.4}, {"order": "spins opposed in none of the Ti2–Ti3 pairs at 2.81 Å, none of the Ti1–Ti3 pairs at 2.82 Å and all of the Ti2–Ti3 pairs at 3.89 Å", "energy_meV_per_magnetic_atom": -2.0}, {"order": "parallel spins", "energy_meV_per_magnetic_atom": 0}]}, "ground_state": {"method": "r²SCAN", "program": "dft", "energy_above_hull_meV_per_atom": 14}, "notes_on_the_results": {"notes": ["By their coarse meshes of k-points, the list's energies can be several meV off.", "The magnetic order is undecided, since the lowest states are too close to rank with confidence. One of them has a net moment of 3.8 μB per formula unit, and the values are for another. Spins are parallel out to 2.82 Å, and opposed in half of the Ti2–Ti3 pairs at 3.89 Å and in all of the Ti2–Ti2 pairs at 3.96 Å.", "This is the lowest state found from 28 collinear starts. The list's distances and energies, per Ti, are from rougher runs with fewer k-points, on the structure relaxed from parallel spins. With the full k-points, and relaxed only where that promised a gain, this state lies 1.8 meV per Ti below parallel spins. Relaxing this order promised next to no gain, so its structure is the one to which the parallel start relaxed. The list leaves out further states, from +10.6 up."]}}